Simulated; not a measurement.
{"formula": "LiMnF4·H2O", "space_group": "Pnma", "property": "band gap and magnetic moments under pressure", "method": {"name": "r²SCAN+U (U = 1.7 eV on Mn), from cells of slightly less and more volume with the shape and atoms relaxed, at 0 K", "program": "dft", "known_error": "In our tests of r²SCAN on nine mostly stiff crystals without moments, the gap's dE/d ln V was on average 1.0 eV from the measured one and its dE/dP 7 meV per GPa, though a soft crystal's error per GPa can be many times that, and those tests say nothing of a magnet's slopes."}, "notes": ["The remaining notes are on the crystal's structure and ground state.", "In our tests on five chlorides and bromides, the gap in r²SCAN with a U was up to 1.5 eV too narrow. We have tested no fluoride, whose gap may be several eV too narrow.", "r²SCAN+U can choose the wrong magnetic order, or give one to a crystal that really has none."], "caution": "The crystal's structure or ground state is in some doubt; see the notes after the results.", "values": {"gap_slope_with_pressure_meV_per_GPa": -61.5, "gap_slope_with_log_volume_eV": 2.87, "least_direct_gap_slope_with_log_volume_eV": 2.82, "log_moment_slope_with_log_volume": 0.05, "hydrostatic_bulk_modulus_GPa": 46.7}, "structure": {"cell": {"a": 5.321, "b": 12.256, "c": 5.422}, "sites": [["Li", "4c", 0.2084, 0.25, 0.2694], ["Mn", "4a", 0, 0, 0], ["O", "4c", 0.4503, 0.25, 0.9565], ["H", "8d", 0.1029, 0.6864, 0.3642], ["F", "8d", 0.0364, 0.6407, 0.8885], ["F", "8d", 0.2198, 0.544, 0.3163]], "relaxed_in": "r²SCAN+U (U = 1.7 eV on Mn)", "starting_structure": "a calculated one from the Materials Project"}, "ground_state": {"method": "r²SCAN+U", "program": "dft", "energy_above_hull_meV_per_atom": 0, "band_gap_eV": 1.95, "magnetic_order": "ferromagnetic", "kind_of_order_is_decided_in_this_method": false}, "notes_on_the_results": {"notes": ["With 2% less and more volume (steps of 0.02 in ln V), and the shape and atoms relaxed, in the same magnetic order, the pressure changes by +0.96 and −0.91 GPa, which is a bulk modulus of 46.7 GPa. Each 1% of volume changes a by 0.39%, b by 0.16% and c by 0.45%.", "The r²SCAN+U gap changes by −55 meV when squeezed and by +60 meV when stretched, so dE/d ln V is 2.87 eV and dE/dP is −61.5 meV per GPa.", "The least direct gap changes by −54 meV when squeezed and by +59 meV when stretched, so its dE/d ln V is 2.82 eV and its dE/dP is −60.3 meV per GPa.", "The integral of the spin density's size, which is 0.46 μB per atom, changes by −0.09% when squeezed and by +0.09% when stretched, so d ln m/d ln V is 0.05. The net moment doesn't change.", "The remaining notes are on the crystal's structure and ground state.", "The magnetic order is undecided, since the lowest states are too close to rank with confidence.", "The gap depends on the order: in r²SCAN+U and on the same k-points, another state, with opposed spins and no net moment, has a gap that is 0.06 eV wider."]}, "run_times": {"this_property": ["r²SCAN+U relaxation in a fixed cell, 6 runs (36 atoms, 100 k-points, spin-polarised): from 25 s (4 steps) to 55 s (5 steps) on 16 vCPUs (AMD EPYC), summing to 4.3 min.", "r²SCAN+U single point with band energies, 3 runs (36 atoms, 100 k-points, bands at 36 k-points, spin-polarised): 20 to 29 s each on 16 vCPUs (AMD EPYC), summing to 77 s.", "Together these used 89 vCPU-minutes."]}}